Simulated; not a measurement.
{"material": "amorphous Al₀.₆Y₀.₄O₁.₅ on GaN", "family": "amorphous insulators on GaN and silicon carbide", "design": {"channel": "GaN", "host": "Al", "guest": "Y", "share": 0.4, "nitrogen": 0}, "what": "one cell of amorphous Al₀.₆Y₀.₄O₁.₅", "formula": "Al26Y18O66", "method": "Quenched from the melt with the learned potential PET-MAD, which also gave the vibrations, and relaxed with its cell in r²SCAN (our DFT code). The gap with vibrations is from one snapshot, so its difference from the gap at rest is noisy. A gap is at Γ. It passes over one filled level for every 20 anions, and up to as many empty ones that are spread over fewer than ten atoms. The optical permittivity is from r²SCAN in VASP.", "check_against_measurements": {"summary": "Barriers for holes were compared with 18 photoemission values from three groups, mostly of simple oxides on GaN. A change of insulator within one group's values was 0.63 eV off, against 1.03 eV for predicting no change, but among the metal oxides alone it was hardly better than predicting no change. Barriers for electrons failed the same check (1.6 eV off, no better than no change), and oxynitrides, the interface's own dipole and the other properties are unchecked.", "properties": {"barrier for holes": {"bar": "missed, with an error in a change of 0.63 eV, where 0.5 was allowed and predicting no change gives 1.03", "least_change_taken_as_resolved": "0.65 eV"}}, "failed": {"barrier for electrons": "an error in a change of 1.63 eV, against a bar of 0.50 and 1.60 for predicting no change"}}, "known_limit": "Against 12 measured cases on GaN and SiC, ten of this method's conduction edges were within about 0.8 eV, as often high as low. MgO's was about 3 eV too low, and that of an oxide of Al and Ti 1.5 eV too high. So a change in the barrier for electrons between insulators was no better than predicting none.", "caveats": ["By our own rule, a cell is partly crystallised if its cations' strongest Bragg peak is over half a perfect crystal's. Glassy ones have 0.15 to 0.4 of it, and some lie between.", "The hybrid's gaps of these glasses can miss those of real films by about 2 eV either way. Silica's is 9.9 eV against a measured 8.9 (Afanas'ev and Stesmans, 2000), and MgO's barriers on GaN are 2.3 eV for holes and 0.1 for electrons, against a measured 1.2 and 2.8 (Supardan and colleagues, 2019)."], "quench_ps": 14.1, "partly_crystallised": false, "density_g_cm3": 3.862, "optical_permittivity_zz": 3.129, "gap_ev": {"r2scan": 4.44, "hse06": 5.471, "dielectric_dependent_pbe0": 6.879, "dielectric_dependent_pbe0_with_vibrations": 6.614}, "cations": {"Al": {"anions_around": 4.154, "median_bond_angstrom": 1.767}, "Y": {"anions_around": 6.667, "median_bond_angstrom": 2.312}}, "largest_force_left_ev_angstrom": 0.028, "structure_from_learned_potential": {"lattice_angstrom": [[11.322, 0.0, 0.0], [0.0, 11.322, 0.0], [0.0, 0.0, 11.322]], "sites_fractional": [["O", 0.443, 0.7323, 0.3238], ["O", 0.2734, 0.6006, 0.4383], ["O", 0.8157, 0.9752, 0.7514], ["Y", 0.9973, 0.1314, 0.2108], ["O", 0.4361, 0.9712, 0.3616], ["Al", 0.2069, 0.3725, 0.15], ["O", 0.3751, 0.0135, 0.621], ["O", 0.158, 0.7293, 0.2798], ["O", 0.8374, 0.97, 0.5137], ["Y", 0.0051, 0.5536, 0.3316], ["O", 0.5941, 0.053, 0.5601], ["Al", 0.0727, 0.8606, 0.2438], ["O", 0.2085, 0.9132, 0.7445], ["O", 0.1442, 0.9887, 0.1944], ["Al", 0.7557, 0.2771, 0.1615], ["O", 0.385, 0.2227, 0.7247], ["Al", 0.3465, 0.3422, 0.6391], ["Al", 0.8719, 0.5354, 0.0434], ["Al", 0.906, 0.8825, 0.405], ["Al", 0.1335, 0.2054, 0.9691], ["Al", 0.8247, 0.3305, 0.4147], ["O", 0.2599, 0.1295, 0.9172], ["O", 0.6391, 0.2793, 0.7154], ["Al", 0.8265, 0.521, 0.6972], ["O", 0.2613, 0.9018, 0.9982], ["O", 0.4075, 0.7741, 0.7324], ["O", 0.3968, 0.1826, 0.4286], ["O", 0.1198, 0.1692, 0.3528], ["O", 0.1389, 0.6633, 0.7529], ["O", 0.0475, 0.801, 0.0972], ["O", 0.2883, 0.4632, 0.7162], ["Al", 0.0782, 0.6413, 0.0808], ["O", 0.7795, 0.151, 0.0666], ["O", 0.5801, 0.4777, 0.008], ["O", 0.9704, 0.467, 0.6729], ["O", 0.0634, 0.875, 0.4087], ["Al", 0.5615, 0.5726, 0.1411], ["Y", 0.5348, 0.1176, 0.7508], ["Y", 0.7165, 0.3068, 0.9015], ["O", 0.2813, 0.3936, 0.0125], ["Y", 0.379, 0.7627, 0.9315], ["O", 0.837, 0.4848, 0.3871], ["O", 0.768, 0.651, 0.9908], ["O", 0.6711, 0.3159, 0.4503], ["O", 0.8485, 0.6736, 0.6938], ["Y", 0.1763, 0.4967, 0.8765], ["O", 0.1465, 0.5131, 0.1848], ["Al", 0.455, 0.0552, 0.4909], ["Y", 0.6049, 0.0392, 0.0635], ["O", 0.9294, 0.6218, 0.164], ["O", 0.1086, 0.2917, 0.8435], ["O", 0.2271, 0.6517, 0.0135], ["O", 0.4108, 0.0952, 0.1115], ["Y", 0.3181, 0.6265, 0.2061], ["Al", 0.3215, 0.8717, 0.6521], ["O", 0.521, 0.6556, 0.5457], ["Y", 0.6965, 0.6268, 0.4278], ["Al", 0.66, 0.5685, 0.9114], ["Al", 0.5339, 0.8598, 0.3142], ["O", 0.8581, 0.2119, 0.8347], ["O", 0.463, 0.4868, 0.2262], ["O", 0.1926, 0.2846, 0.588], ["Al", 0.5435, 0.7217, 0.6834], ["Y", 0.4907, 0.3315, 0.3539], ["O", 0.938, 0.2685, 0.5065], ["Y", 0.4515, 0.31, 0.062], ["O", 0.9072, 0.9125, 0.2526], ["O", 0.6147, 0.8938, 0.1875], ["O", 0.5614, 0.1967, 0.9365], ["Al", 0.9414, 0.7181, 0.5809], ["Al", 0.1685, 0.751, 0.436], ["O", 0.6017, 0.2703, 0.1912], ["O", 0.468, 0.3867, 0.55], ["Al", 0.0935, 0.8105, 0.7689], ["O", 0.5953, 0.6738, 0.8226], ["O", 0.1025, 0.4211, 0.4192], ["O", 0.4668, 0.681, 0.0783], ["Al", 0.6209, 0.3684, 0.5906], ["Al", 0.6829, 0.9277, 0.5426], ["Y", 0.296, 0.103, 0.2768], ["Al", 0.1068, 0.921, 0.0138], ["Al", 0.3518, 0.0272, 0.9849], ["Al", 0.3952, 0.6895, 0.4648], ["O", 0.6473, 0.8386, 0.4201], ["O", 0.673, 0.6358, 0.2302], ["O", 0.0096, 0.5468, 0.9705], ["Y", 0.1549, 0.5141, 0.588], ["Al", 0.0917, 0.2745, 0.4604], ["O", 0.8591, 0.7378, 0.4471], ["O", 0.8044, 0.3977, 0.0712], ["Y", 0.878, 0.0454, 0.9206], ["O", 0.016, 0.8784, 0.8858], ["O", 0.3231, 0.2957, 0.225], ["O", 0.7084, 0.4993, 0.598], ["O", 0.7511, 0.9089, 0.9868], ["Al", 0.9269, 0.9854, 0.6449], ["Y", 0.2209, 0.1154, 0.7202], ["O", 0.4773, 0.9655, 0.9137], ["O", 0.6493, 0.8339, 0.6636], ["O", 0.7627, 0.4821, 0.8334], ["Y", 0.9729, 0.2758, 0.7042], ["O", 0.0319, 0.0924, 0.6713], ["O", 0.998, 0.8457, 0.6455], ["Y", 0.7773, 0.7861, 0.144], ["Y", 0.7652, 0.8009, 0.8209], ["O", 0.8528, 0.2536, 0.2794], ["O", 0.0463, 0.0732, 0.0079], ["O", 0.2932, 0.8052, 0.516], ["O", 0.0597, 0.6572, 0.5025], ["O", 0.1028, 0.2642, 0.1111]]}, "structure_after_r2scan": {"lattice_angstrom": [[11.09, 0.042, 0.059], [0.042, 11.399, -0.061], [0.059, -0.061, 11.422]], "sites_fractional": [["O", 0.4433, 0.7332, 0.3239], ["O", 0.2727, 0.6018, 0.4343], ["O", 0.8065, 0.9823, 0.754], ["Y", 0.9935, 0.1306, 0.2064], ["O", 0.4315, 0.9726, 0.3612], ["Al", 0.206, 0.3721, 0.1485], ["O", 0.3681, 0.0127, 0.6167], ["O", 0.1562, 0.7285, 0.2798], ["O", 0.8348, 0.9704, 0.5161], ["Y", 0.0108, 0.5546, 0.3318], ["O", 0.5913, 0.0534, 0.5587], ["Al", 0.0706, 0.8595, 0.2444], ["O", 0.2042, 0.915, 0.7468], ["O", 0.1419, 0.9859, 0.1917], ["Al", 0.759, 0.2775, 0.1621], ["O", 0.3885, 0.2194, 0.7203], ["Al", 0.3446, 0.3375, 0.6384], ["Al", 0.8704, 0.5349, 0.0484], ["Al", 0.9021, 0.8817, 0.4064], ["Al", 0.1384, 0.2065, 0.9692], ["Al", 0.8264, 0.3342, 0.4148], ["O", 0.2686, 0.1305, 0.9176], ["O", 0.6428, 0.281, 0.7124], ["Al", 0.8259, 0.5224, 0.696], ["O", 0.2644, 0.9003, 0.9965], ["O", 0.4054, 0.7757, 0.7312], ["O", 0.3945, 0.1845, 0.4261], ["O", 0.1165, 0.1692, 0.3502], ["O", 0.1376, 0.6644, 0.7547], ["O", 0.0473, 0.7995, 0.0975], ["O", 0.2873, 0.4595, 0.7163], ["Al", 0.0791, 0.6411, 0.081], ["O", 0.792, 0.146, 0.0784], ["O", 0.5803, 0.4756, 0.0045], ["O", 0.9731, 0.4669, 0.6749], ["O", 0.0625, 0.8748, 0.4097], ["Al", 0.5661, 0.5696, 0.1393], ["Y", 0.5437, 0.1174, 0.7499], ["Y", 0.7149, 0.3137, 0.8999], ["O", 0.2794, 0.3892, 0.0103], ["Y", 0.3848, 0.7609, 0.9296], ["O", 0.8395, 0.4868, 0.3875], ["O", 0.7661, 0.6488, 0.9932], ["O", 0.6703, 0.3185, 0.4479], ["O", 0.846, 0.6733, 0.6952], ["Y", 0.1763, 0.4964, 0.8757], ["O", 0.1489, 0.5132, 0.1841], ["Al", 0.4498, 0.0577, 0.4899], ["Y", 0.6105, 0.0389, 0.0662], ["O", 0.9298, 0.6214, 0.1665], ["O", 0.1116, 0.286, 0.8418], ["O", 0.23, 0.6499, 0.0123], ["O", 0.4128, 0.0928, 0.1106], ["Y", 0.3211, 0.6276, 0.2045], ["Al", 0.3181, 0.8723, 0.6519], ["O", 0.5214, 0.6553, 0.5452], ["Y", 0.6958, 0.625, 0.4248], ["Al", 0.6575, 0.5715, 0.9104], ["Al", 0.532, 0.8614, 0.314], ["O", 0.8603, 0.2159, 0.8411], ["O", 0.4651, 0.4874, 0.2256], ["O", 0.1898, 0.2826, 0.5885], ["Al", 0.5438, 0.7218, 0.6823], ["Y", 0.4882, 0.3329, 0.3527], ["O", 0.9362, 0.271, 0.5086], ["Y", 0.4515, 0.3049, 0.061], ["O", 0.9037, 0.9076, 0.2553], ["O", 0.6137, 0.8942, 0.1877], ["O", 0.5681, 0.1939, 0.9361], ["Al", 0.9385, 0.7204, 0.5828], ["Al", 0.1674, 0.7506, 0.4354], ["O", 0.6021, 0.2694, 0.1899], ["O", 0.4653, 0.3862, 0.5491], ["Al", 0.0907, 0.8106, 0.7718], ["O", 0.5923, 0.6771, 0.8233], ["O", 0.1055, 0.4196, 0.419], ["O", 0.4723, 0.679, 0.0764], ["Al", 0.6203, 0.3689, 0.589], ["Al", 0.6789, 0.9266, 0.542], ["Y", 0.2949, 0.1035, 0.2749], ["Al", 0.1074, 0.9196, 0.0168], ["Al", 0.3565, 0.0244, 0.9837], ["Al", 0.3953, 0.6898, 0.4635], ["O", 0.6453, 0.8404, 0.4189], ["O", 0.6761, 0.6343, 0.2295], ["O", 0.0095, 0.5451, 0.9732], ["Y", 0.1563, 0.5149, 0.5872], ["Al", 0.0918, 0.2742, 0.4593], ["O", 0.8564, 0.7389, 0.4507], ["O", 0.805, 0.3968, 0.072], ["Y", 0.8809, 0.0485, 0.9203], ["O", 0.0112, 0.877, 0.8899], ["O", 0.3234, 0.2953, 0.2223], ["O", 0.7083, 0.4986, 0.5967], ["O", 0.7543, 0.9096, 0.9882], ["Al", 0.9212, 0.9871, 0.647], ["Y", 0.2199, 0.1152, 0.7239], ["O", 0.4852, 0.9634, 0.9133], ["O", 0.6491, 0.8341, 0.6622], ["O", 0.7601, 0.4846, 0.83], ["Y", 0.9724, 0.2768, 0.7046], ["O", 0.0275, 0.0922, 0.6749], ["O", 0.9913, 0.8468, 0.6516], ["Y", 0.7778, 0.7861, 0.1431], ["Y", 0.7655, 0.8063, 0.8216], ["O", 0.8563, 0.2595, 0.28], ["O", 0.0524, 0.0728, 0.0057], ["O", 0.2918, 0.8039, 0.5173], ["O", 0.0592, 0.6584, 0.505], ["O", 0.1013, 0.264, 0.1103]]}, "run_times": ["r²SCAN and HSE06 on the channel's crystal in our DFT code (4 atoms): 11 s on 16 vCPUs (Intel Xeon).", "melt, quench and vibrations of the glass with PET-MAD, 6 runs (110 atoms): 780 to 2,327 s each on 4 vCPUs (AMD EPYC, Intel Xeon).", "r²SCAN relaxation of the glass in our DFT code, 6 runs (110 atoms): 88 to 298 s each on 16 vCPUs (AMD EPYC, Intel Xeon).", "levels of the glass in our DFT code, once with HSE06 and twice with dielectric-dependent PBE0, 6 runs (110 atoms): 151 to 569 s each on 16 vCPUs (AMD EPYC).", "melt and quench of the insulator on the channel with PET-MAD, 10 runs (297 atoms): 624 to 1,749 s each on 16 vCPUs (AMD EPYC, Intel Xeon).", "r²SCAN relaxation of the stack in our DFT code, 10 runs (387 atoms): 371 to 1,001 s each on 16 vCPUs (AMD EPYC, Intel Xeon)."]}